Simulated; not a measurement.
{"formula": "SrRuP", "space_group": "P4/nmm", "property": "one free layer's structure and bands, and the energy to peel it off the crystal", "method": {"name": "r²SCAN+rVV10", "program": "dft", "known_error": "Layers with moments or a Hubbard U are all but untested against measurement, and in our tests of r²SCAN+rVV10 on others its exfoliation energies lay within the wide scatter of measurements for three crystals and 35% under the one measurement for a fourth, and of gapless layers only graphene has been compared, whose work function it put 0.3 eV too low."}, "notes": ["The layer's values leave out spin–orbit coupling.", "r²SCAN can give a metal moments that the real one lacks, so the layer's may be false, and so may the bands that it has with them.", "The layer was relaxed with about 14 Å of vacuum between its images, keeping its symmetry, and wasn't tested for distortions or unstable vibrations. Its cell is converged to about 0.3% by its stress, with any steps made between relaxations in fixed cells.", "The space group and the ground state are the bulk crystal's, as are the sizes of the errors in the later notes, though their warnings about the method hold for the layer too."], "caution": "Some of these results are doubtful; see the notes after them.", "values": {"exfoliation_energy_meV_per_Å2": 61.2, "exfoliation_energy_meV_per_atom": 164, "layer_band_gap_eV": 0.0, "layer_states_at_fermi_level_per_eV_per_atom": 0.61, "layer_work_function_eV": 3.13, "layer_magnetic_order": "ferromagnetic", "layer_net_moment_μB_per_formula_unit": 0.59, "layer_thickness_between_outermost_nuclei_Å": 5.18, "layer_strain_when_freed_percent": 0.3, "layer_spacing_in_the_crystal_Å": 8.98, "shortest_contact_between_layers_Å": 4.6}, "structure": {"free_layer": {"layer_group_in_its_standard_setting": "p4/nmm", "cell": {"a": 4.018, "b": 4.018, "gamma": 90.0}, "columns": ["element", "x", "y", "height_Å"], "atoms": [["Sr", 0.5, 0.5, -2.59], ["Sr", 0.0, 0.0, 2.59], ["Ru", 0.0, 0.5, 0.0], ["Ru", 0.5, 0.0, 0.0], ["P", 0.0, 0.0, -1.185], ["P", 0.5, 0.5, 1.185]], "relaxed_in": "r²SCAN+rVV10"}, "bulk_crystal": {"origin_choice": 2, "cell": {"a": 4.008, "c": 8.976}, "sites": [["Sr", "2c", 0.25, 0.25, 0.298], ["Ru", "2a", 0.75, 0.25, 0], ["P", "2c", 0.25, 0.25, 0.8686]], "relaxed_in": "r²SCAN+rVV10", "starting_structure": "a calculated one, made by putting other elements into a structure from the Materials Project or the Crystallography Open Database and relaxing it with the learned potential PET-OMat"}}, "ground_state": {"method": "r²SCAN+rVV10", "program": "dft", "energy_above_hull_meV_per_atom": 25, "magnetic_order": "none"}, "notes_on_the_results": {"notes": ["Those differ slightly, which adds to the error of any difference between the runs, and can by itself fail a check.", "Unlike the crystal, the free layer has moments, from a start with parallel spins, which alone was tried.", "The shortest contact between the crystal's layers is Sr–Sr, which may be partly a chemical bond, unlike those in the van der Waals crystals of our tests."]}, "run_times": {"this_property": ["r²SCAN+rVV10 single point, 2 runs (6 atoms, 1,568 k-points): 7 to 8 s each on 16 vCPUs (AMD EPYC).", "r²SCAN+rVV10 single point, 4 runs (6 atoms, 196 k-points, cell with vacuum): from 20 s to 80 s (spin-polarised) on 4 vCPUs (AMD EPYC), summing to 3.9 min.", "r²SCAN+rVV10 relaxation in a fixed cell, 3 runs (6 atoms, 196 k-points, spin-polarised, cell with vacuum): from 45 s (3 steps) to 61 s (4 steps) on 16 vCPUs (AMD EPYC), summing to 2.7 min.", "r²SCAN+rVV10 single point with band energies (6 atoms, 196 k-points, bands at 96 k-points, spin-polarised, cell with vacuum): 44 s on 16 vCPUs (AMD EPYC).", "Together these used 74 vCPU-minutes."]}}